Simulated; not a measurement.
{"formula": "BaNi6Ga4", "space_group": "P-6m2", "property": "relaxed structure and formation energy", "method": {"name": "r²SCAN", "program": "dft", "known_error": "On alloys and other crystals with few anions or none in our tests, it missed measured formation enthalpies by 0.05 eV per atom and volumes by 1.5% on average. Its competing phases and elements may have used any of our builds. Put on one zero, their energies agreed within 0.13 meV per atom in nine of ten, but about one magnetic run in fifty ended in another state."}, "notes": ["A learned potential took the relaxation's first steps, and DFT finished it. No distortion of lower symmetry was looked for, except any that an order of spins or orbitals brings, so the crystal may be unstable against one.", "The hull is built from a list of measured and predicted phases of these elements, in the same method. Most of those were relaxed by a learned potential and then loosely by DFT, which in a few left the potential's cell as it was.", "In our tests the cohesive energies of 22 transition metals missed by 0.4 eV per atom on average, and a compound carries its elements' errors in proportion.", "The states at the Fermi level are averaged over about 0.1 eV.", "A label such as Ni1 counts that element's sites, in the structure's order.", "The formation energy is relative to bcc Ba, ferromagnetic fcc Ni and α-Ga.", "Our list of phases has no other structure of this formula, so none was compared."], "values": {"formation_energy_eV_per_atom": -0.233, "energy_above_hull_meV_per_atom": 140, "cohesive_energy_eV_per_atom": 3.99, "band_gap_eV": 0.0, "states_at_fermi_level_per_eV_per_atom": 0.56, "unenhanced_sommerfeld_coefficient_mJ_per_K2_per_mol_of_atoms": 1.31, "density_g_per_cm3": 7.97, "volume_Å3_per_atom": 14.55, "magnetic_order": "none", "dimensions_of_bonding": 3, "is_polar": false, "nearest_neighbours_Å": {"Ni–Ga": 2.41, "Ba–Ga": 3.12}, "neighbours": {"Ba": "6 Ga at 3.12 Å and 12 Ni (6 at 3.19 and 6 at 3.49 Å)", "Ni1": "5 Ga (1 at 2.41 and 4 at 2.48 Å), 6 Ni (2 at 2.76 and 4 at 2.85 Å) and 2 Ba at 3.49 Å", "Ni2": "4 Ga (2 at 2.41 and 2 at 2.51 Å), 6 Ni (2 at 2.52 and 4 at 2.85 Å) and 2 Ba at 3.19 Å", "Ga1": "9 Ni at 2.41 Å", "Ga2": "6 Ni (4 at 2.48 and 2 at 2.51 Å), 2 Ga at 2.67 Å and 2 Ba at 3.12 Å"}, "shortest_distances_of_other_pairs_Å": {"Ba–Ba": 3.84}, "lowest_mixture_of_other_formulas": [{"formula": "Ni3Ga", "space_group": "Pm-3m", "share_of_atoms": 0.485, "formation_energy_eV_per_atom": -0.278, "structure_is_from": "the Materials Project"}, {"formula": "BaNi2Ga3", "space_group": "Cmcm", "share_of_atoms": 0.455, "formation_energy_eV_per_atom": -0.483, "structure_is_by_analogy": true}, {"formula": "BaNi2Ga", "space_group": "R-3m", "share_of_atoms": 0.061, "formation_energy_eV_per_atom": -0.313, "structure_is_from": "OQMD"}], "energy_above_that_mixture_meV_per_atom": 140}, "structure": {"cell": {"a": 6.938, "c": 3.838}, "sites": [["Ba", "1a", 0, 0, 0], ["Ni", "3j", 0.5341, 0.4659, 0], ["Ni", "3k", 0.2122, 0.7878, 0.5], ["Ga", "1c", "1/3", "2/3", 0], ["Ga", "3k", 0.7951, 0.2049, 0.5]], "relaxed_in": "r²SCAN", "before_relaxation": {"source": "a guess, made by putting other elements into a known structure and scaling its cell", "space_group": "P-6m2", "cell": {"a": 7.032, "c": 3.828}, "sites": [["Ba", "1a", 0, 0, 0], ["Ni", "3j", 0.5334, 0.4666, 0], ["Ni", "3k", 0.2027, 0.7973, 0.5], ["Ga", "1c", "1/3", "2/3", 0], ["Ga", "3k", 0.7994, 0.2006, 0.5]]}}, "notes_on_the_results": {"notes": ["No lower state came from starting with parallel or opposed spins."]}, "run_times": {"relaxation_and_ground_state": ["The learned potential PET-OMat, first guess at the structure, which DFT may not use (11 atoms): 8 s on 4 vCPUs (Intel Xeon).", "r²SCAN single point, 11 runs (11 atoms): from 11 s (225 k-points, light settings) to 34 s (225 k-points, spin-polarised, light settings) on 4 vCPUs, summing to 3.7 min.", "r²SCAN single point, 2 runs (22 atoms, spin-polarised, light settings): 28 s (5×5×5 k-mesh) and 30 s (162 k-points) on 16 vCPUs (Intel Xeon).", "r²SCAN relaxation (11 atoms, 270 k-points, 6 steps): 37 s on 4 vCPUs (Intel Xeon).", "r²SCAN single point with band energies (11 atoms, 360 k-points, bands at 144 k-points): 16 s on 16 vCPUs (AMD EPYC).", "Together these used 38 vCPU-minutes."]}}